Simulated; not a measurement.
{"formula": "In2SiTe6", "space_group": "C2/c", "property": "electric field gradients and quadrupole couplings", "method": {"name": "r²SCAN+rVV10", "program": "dft", "known_error": "In our tests on 74 crystals, 83 quadrupole couplings of various elements lay typically 10% from the measured ones, and within 25% four times in five, though small ones can be far off."}, "notes": ["The gradients are for atoms at rest. Vzz is the tensor's principal value of largest size. A coupling is the size of eQVzz/h, for the isotope's tabulated quadrupole moment Q (Stone, IAEA, INDC(NDS)-0833, 2021). A site's number counts its element's sites in the structure's order.", "Spin–orbit coupling is left out, which can move the gradients at and beside In and Te. In our tests it moved some heavy elements' by next to nothing, and Bi's in Bi₂Se₃ by over half.", "The remaining notes are on the crystal's structure and ground state.", "Without spin–orbit coupling, a narrow gap in r²SCAN+rVV10 of a compound of Sb, Te, Hg or Tl can be too wide as well as too narrow."], "caution": "Some of these results are doubtful; see the notes after them.", "structure": {"cell": {"a": 14.443, "b": 13.698, "c": 7.858, "beta": 119.9}, "sites": [["In", "8f", 0.2024, 0.1084, 0.4513], ["Si", "4e", 0, 0.356, 0.25], ["Te", "8f", 0.0827, 0.0578, 0.6365], ["Te", "8f", 0.1176, 0.4469, 0.5633], ["Te", "8f", 0.1325, 0.2655, 0.1828]], "relaxed_in": "r²SCAN+rVV10", "starting_structure": "a calculated one from the Alexandria database"}, "values": {"sites": {"In": {"Vzz_1e21_V_per_m2": 11.3, "asymmetry": 0.72, "Vzz_axis": "at 88° to its shortest bond (to Te)", "isotope": "115In", "quadrupole_coupling_size_MHz": 210, "highest_NQR_line_MHz": 33.5}, "Si": {"Vzz_1e21_V_per_m2": -1.37, "asymmetry": 0.36}, "Te1": {"Vzz_1e21_V_per_m2": 63.2, "asymmetry": 0.85}, "Te2": {"Vzz_1e21_V_per_m2": -49.0, "asymmetry": 0.64}, "Te3": {"Vzz_1e21_V_per_m2": -32.9, "asymmetry": 0.93}}}, "ground_state": {"method": "r²SCAN+rVV10", "program": "dft", "energy_above_hull_meV_per_atom": 121, "magnetic_order": "none"}, "notes_on_the_results": {"notes": ["By Löwdin's projections, In's p orbital along the axis of Vzz holds 0.55 electrons, and the two across it 0.60 each on average. These counts move charge from anions to cations, so they compare only between sites with like neighbours, and to about 0.03 electron. In our tests an imbalance of under 0.2 electron followed the gradient poorly.", "Where the asymmetry is near 1, Vzz's sign and axis say little."]}, "run_times": {"this_property": ["r²SCAN+rVV10 single point with electric field gradients (18 atoms, 75 k-points): 19 s on 16 vCPUs (AMD EPYC).", "r²SCAN+rVV10 single point (18 atoms, 75 k-points): 50 s on 16 vCPUs (Intel Xeon).", "Together these used 18 vCPU-minutes."]}}